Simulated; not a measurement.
{"formula": "CuZn2AlSe4", "space_group": "I-42m", "property": "point defect", "of": {"defect": "Zn on Al's site"}, "method": {"name": "r²SCAN supercell at one k-point, searched from several starting structures in PBEsol, corrected for its size, and set against HSE06's band edges", "program": "VASP 6.6.1, with our DFT code for the band edges and the permittivity, and pydefect 0.10.1 for the correction", "known_error": "This sort of defect wasn't checked systematically, but donors' levels deeper than 0.1 eV were 0.4 eV from measured ones on average, and anion vacancies' 0.6 eV; formation energies were 0.5 eV off for Schottky and Frenkel pairs, nearly all in halides, and a like calculation of neutral oxygen vacancies was 0.8 eV off."}, "notes": ["Charges from +1 to −1 were calculated, in a supercell of 48 atoms whose images lie 10.5 Å apart. There, at one mean-value k-point, away from Γ, VASP relaxed six defect structures with PBEsol, and then, with r²SCAN, the best at each charge that the defect held. A relaxation stops, often at its first step in the second functional, once it is predicted to gain under 4 meV more in the first or 8 meV in the second, and that gain is counted. One that runs out of steps may have up to 50 meV left. The size correction (after Kumagai and Oba) uses a static permittivity of 9.3.", "Only the nearest neighbours are listed, so longer bonds may be left out.", "The remaining notes are on the crystal's structure and ground state.", "r²SCAN puts Cu's and Ag's filled d levels too high, so such a compound's gap is typically 0.6 to 1.1 eV too narrow, and can close."], "caution": "Some of these results are doubtful; see the notes after them.", "values": {"host_band_gap_eV": 2.24, "stable_charges": [0, -1], "transition_levels": [{"charges": "0/-1", "above_valence_band_eV": 0.11, "below_conduction_band_eV": 2.13, "kind": "shallow acceptor"}], "formation_energy_with_fermi_level_at_valence_band_top_eV": {"0": 1.0, "-1": 1.11}, "formation_energy_with_fermi_level_in_mid_gap_eV": -0.01, "growth_for_these_energies": {"favours_the_defect": "most", "chemical_potentials_from_elements_at_0_K_eV": {"Zn": -1.38, "Al": -2.27}, "in_equilibrium_with": ["solid ZnSe from the Materials Project", "solid Cu₂AlSe₃ from OQMD"]}, "opposite_growth": {"chemical_potentials_from_elements_at_0_K_eV": {"Zn": -0.91, "Al": -1.43}, "in_equilibrium_with": ["elemental Cu", "solid ZnAl₂Se₄ from the Materials Project"], "adds_to_formation_energy_eV": 0.36}}, "structure": {"cell": {"a": 5.633, "c": 11.182}, "sites": [["Cu", "2a", 0, 0, 0], ["Zn", "4d", 0, 0.5, 0.25], ["Al", "2b", 0, 0, 0.5], ["Se", "8i", 0.2485, 0.2485, 0.3781]], "relaxed_in": "r²SCAN", "starting_structure": "a calculated one, made by putting other elements into a structure from the Materials Project or the Crystallography Open Database and relaxing it with the learned potential PET-OMat"}, "ground_state": {"method": "r²SCAN", "program": "our DFT code", "energy_above_hull_meV_per_atom": 0, "magnetic_order": "none"}, "notes_on_the_results": {"notes": ["Aligned by the mean electrostatic potential, HSE06's valence-band top lies 0.62 eV below r²SCAN's, and its conduction-band bottom 0.15 eV above r²SCAN's, whose gap is 1.47 eV with the supercell's settings. Unless it is said below, a deep level stays put while those edges move, so its depth changes by that edge's shift.", "The level (0/−1) is shallow: no deeper state of its hole was found by a search that began in PBEsol, and a hydrogen-like model with a calculated band mass of 0.67 free-electron masses binds it by roughly 0.11 eV.", "At a charge of −1, it has 4 Se at 2.44 Å, where Al had 4 Se at 2.40 Å.", "With the Fermi level at the valence-band top, the formation energy is 1.33 eV at a charge of +1. By these runs that charge is never stable, and in a larger cell the defect may not keep it.", "With the Fermi level less than 1.12 eV below the conduction-band bottom its energy is below zero, so it would form until it had pushed the Fermi level back."]}, "run_times": {"this_property": ["Our DFT code, r²SCAN single point (8 atoms, 75 k-points): 11 s on 4 vCPUs (AMD EPYC).", "Our DFT code, HSE06 single point (8 atoms, 75 k-points): 30 s on 16 vCPUs (AMD EPYC).", "Our DFT code, r²SCAN single point with band energies (8 atoms, 5×5×5 k-mesh, bands at 4 k-points): 12 s on 4 vCPUs (AMD EPYC).", "Our DFT code, r²SCAN DFPT Γ-point phonons, permittivity and Born charges with their ground state (8 atoms, 147 k-points, further k-points of its own for the field's response): 46 s on 16 vCPUs (AMD EPYC).", "pydefect, finite-size charge corrections, 7 runs: 2 s each on 4 vCPUs (AMD EPYC), summing to 14 s.", "Its runs, timed or not, include those on the perfect crystal, and any on an element, but not those behind its hull of competing phases."]}}